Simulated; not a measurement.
{"formula": "ZnGaAsS", "space_group": "R3m", "property": "point defect", "of": {"defect": "As on S's site"}, "method": {"name": "r²SCAN supercell at one k-point, searched from several starting structures in PBEsol, corrected for its size, and set against HSE06's band edges", "program": "VASP 6.6.1, with our DFT code for the band edges and the permittivity, and pydefect 0.10.1 for the correction"}, "notes": ["Charges from +1 to −1 were calculated, in a supercell of 48 atoms whose images lie 10.4 Å apart. There, at one mean-value k-point, away from Γ, VASP relaxed nine defect structures with PBEsol, and then, with r²SCAN, the best at each charge that the defect held. A relaxation stops, often at its first step in the second functional, once it is predicted to gain under 4 meV more in the first or 8 meV in the second, and that gain is counted. One that runs out of steps may have up to 50 meV left. The size correction (after Kumagai and Oba) uses a static permittivity of 10.7 to 11.1 by axis.", "Only the nearest neighbours are listed, so longer bonds may be left out.", "The remaining notes are on the crystal's structure and ground state.", "The gap in r²SCAN is typically 20 to 30% too narrow, by our tests."], "caution": "Some of these results are doubtful; see the notes after them.", "values": {"host_band_gap_eV": 1.92, "stable_charges": [0, -1], "transition_levels": [{"charges": "0/-1", "above_valence_band_eV": 0.04, "below_conduction_band_eV": 1.87, "kind": "shallow acceptor"}], "formation_energy_with_fermi_level_at_valence_band_top_eV": {"0": 0.58, "-1": 0.63}, "formation_energy_with_fermi_level_in_mid_gap_eV": -0.33, "growth_for_these_energies": {"favours_the_defect": "most", "chemical_potentials_from_elements_at_0_K_eV": {"As": -0.23, "S": -1.75}, "in_equilibrium_with": ["the phases into which the crystal would decompose, in its place", "solid ZnS from the Materials Project", "solid Zn₃As₂ from the Materials Project", "solid ZnAs₂ from the Materials Project"]}, "opposite_growth": {"chemical_potentials_from_elements_at_0_K_eV": {"As": -0.52, "S": -1.17}, "in_equilibrium_with": ["the phases into which the crystal would decompose, in its place", "solid GaAs from the Materials Project", "solid GaS from the Materials Project"], "adds_to_formation_energy_eV": 0.87}}, "structure": {"cell": {"a": 3.922, "c": 19.163}, "sites": [["Zn", "3a", 0, 0, 0], ["Ga", "3a", 0, 0, 0.4974], ["As", "3a", 0, 0, 0.8732], ["S", "3a", 0, 0, 0.3748]], "relaxed_in": "r²SCAN", "starting_structure": "a calculated one, made by putting other elements into a structure from the Materials Project or the Crystallography Open Database and relaxing it with the learned potential PET-OMat"}, "ground_state": {"method": "r²SCAN", "program": "our DFT code", "energy_above_hull_meV_per_atom": 40, "magnetic_order": "none"}, "notes_on_the_results": {"notes": ["Aligned by the mean electrostatic potential, HSE06's valence-band top lies 0.21 eV below r²SCAN's, and its conduction-band bottom 0.23 eV above r²SCAN's, whose gap is 1.48 eV with the supercell's settings. Unless it is said below, a deep level stays put while those edges move, so its depth changes by that edge's shift.", "The level (0/−1) is shallow: no deeper state of its hole was found by a search that began in PBEsol, and a hydrogen-like model with a calculated band mass of 0.39 free-electron masses binds it by roughly 0.045 eV.", "At a charge of −1, it has 1 Ga at 2.36 Å and 3 Zn at 2.39 Å, where S had 1 Ga at 2.35 Å and 3 Zn at 2.40 Å.", "These energies put the crystal 40 meV per atom above its competing phases of other formulas, so it is taken as level with them, which narrows the chemical potentials' range or fixes them.", "With the Fermi level at the valence-band top, the formation energy is 1.66 eV at a charge of +1. By these runs that charge is never stable, and in a larger cell the defect may not keep it.", "With the Fermi level less than 1.29 eV below the conduction-band bottom its energy is below zero, so it would form until it had pushed the Fermi level back."], "on_the_method": {"known_error": "This sort of defect wasn't checked systematically, but donors' levels deeper than 0.1 eV were 0.4 eV from measured ones on average, and anion vacancies' 0.6 eV; formation energies were 0.5 eV off for Schottky and Frenkel pairs, nearly all in halides, and a like calculation of neutral oxygen vacancies was 0.8 eV off."}}, "run_times": {"this_property": ["Our DFT code, r²SCAN single point (4 atoms, 108 k-points): 7 s on 4 vCPUs (Intel Xeon).", "Our DFT code, HSE06 single point with band energies (4 atoms, 196 k-points, bands at 1 k-point): 32 s on 16 vCPUs (AMD EPYC).", "Our DFT code, r²SCAN single point with band energies (4 atoms, 256 k-points, bands at 4 k-points): 6 s on 4 vCPUs (AMD EPYC).", "Our DFT code, r²SCAN DFPT Γ-point phonons, permittivity and Born charges with their ground state (4 atoms, 256 k-points, 864-point k-mesh for the density and further k-points of its own for the field's response): 91 s on 4 vCPUs (AMD EPYC).", "pydefect, finite-size charge corrections, 8 runs: 2 to 3 s each on 4 vCPUs (AMD EPYC), summing to 18 s.", "Its runs, timed or not, include those on the perfect crystal, and any on an element, but not those behind its hull of competing phases."]}}